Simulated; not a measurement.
{"formula": "CaLa2FeO6", "space_group": "P-1", "property": "lattice thermal conductivity", "of": {"temperature_K": 600}, "method": {"name": "the phonons' Boltzmann equation with three-phonon, four-phonon and isotope scattering but none by spins, and wave-like tunnelling between branches, on forces from r²SCAN+U", "program": "The DFT code, phono3py 4.13 and FourPhonon 1.3, with our own scripts for the force constants", "known_error": "Our test against measurement left out runs that failed such a check."}, "notes": ["The crystal is taken as perfectly ordered, and any mixing of its elements on one kind of site, as in a solid solution, would usually lower the conductivity, and greatly if their masses differ widely.", "The forces are those of the antiferromagnetic state that was calculated, at 0 K. Heat that the spins carry is left out, and so is their scattering of phonons. That scattering would lower the lattice's part, above all where the spins are disordered. In our test at 300 K, MnF₂, MnO and MnTe, and NiO and Fe₂O₃ with a U, came out at 0.7 to 1.4 times their measured conductivities, but Cr₂O₃ at 3.4 times.", "An element's sites are numbered in the order in which the structure lists them.", "Wavevectors q are in the reciprocal axes of the conventional cell.", "The remaining notes are on the crystal's structure and ground state.", "The crystal's structure is within 0.1 Å of space group R-3.", "In our tests on oxides, the gap in r²SCAN with a U missed measured ones by 0.5 eV on average, and was about as often too wide as too narrow.", "r²SCAN+U can choose the wrong magnetic order, or give one to a crystal that really has none.", "With a U, an order of the d orbitals can distort a crystal far more than it really does."], "caution": "Some of these results are doubtful; see the notes after them.", "structure": {"cell": {"a": 5.545, "b": 5.576, "c": 5.586, "alpha": 62.3, "beta": 62.54, "gamma": 62.58}, "sites": [["Ca", "1a", 0, 0, 0], ["La", "2i", 0.2572, 0.2595, 0.2567], ["Fe", "1h", 0.5, 0.5, 0.5], ["O", "2i", 0.1862, 0.7135, 0.3575], ["O", "2i", 0.2831, 0.6428, 0.8155], ["O", "2i", 0.3598, 0.186, 0.7147]], "relaxed_in": "r²SCAN+U (U = 2.5 eV on Fe)", "starting_structure": "a calculated one from the Materials Project"}, "values": {"conductivity_W_per_m_K": null}, "ground_state": {"method": "r²SCAN+U", "program": "dft", "energy_above_hull_meV_per_atom": 93, "magnetic_order": "antiferromagnetic"}, "notes_on_the_results": {"notes": ["Those differ slightly, which adds to the error of any difference between the runs, and can by itself fail a check.", "The conductivity isn't settled, since the fitted force constants miss the cubic forces by 31.6%, where the limit is 25%. That is a failure of the fit, which in a magnet or a metal can come of the electrons changing their state as the atoms move.", "Its phonons' widths are on average 9.2% of their frequencies, where we trust this perturbation theory only up to 8%. The solution itself came to 1.53 W/(m K), as a mean over directions. That and the figures below may be far off, and count as no values. In our tests, crystals that were too anharmonic mostly came out at 0.4 to 0.9 times their measured conductivities, but CuI at 4 times. The force constants were fitted to the forces in 70 randomly displaced supercells, with Born charges found by perturbation theory with PBEsol+U, on the crystal as relaxed in that, with a U of 3.5 eV on Fe.", "By direction, the solution came to 1.50 W/(m K) along a, 1.52 along b and 1.44 along c, and its principal values are 1.41, 1.53 and 1.65. The lowest lies 20° from c.", "The heat capacity is 3.03 MJ/(m³ K). In displacements as large as classical thermal motion's, the cubic forces are 19% of the harmonic ones. The strongest bonds set that figure, which says little of a loosely held atom. Over all the modes, most of which carry little heat, the phonons' widths are on average 9.2% of their frequencies. Four-phonon collisions make 20% of the scattering of those that carry the heat.", "Half of the heat is carried by phonons below 72 cm⁻¹, and nine tenths below 461, in a spectrum that reaches 675. Half is carried by free paths of over 1.3 nm, in modes that hold 2.6% of the heat capacity. Half is carried by phonons that are faster than 2.4 km/s, and half by those that live longer than 0.74 ps. These medians follow whichever modes still carry the heat, so more scattering can raise them.", "By frequency, in steps of 100 cm⁻¹ from zero, the shares of the heat are 58, 11, 8, 8, 8 and 4%, with 2% above 600. By branch, counted from the lowest at each wavevector, the first 6 carry 15, 23, 18, 2, 2 and 3%, and the other 24 together 36%.", "These are the 8 modes with the largest shares of the heat on this mesh of 729 wavevectors, each with its number of equivalent wavevectors, its frequency, speed and lifetime, and their joint share: branch 3 at q = (1/9, 1/9, 0), ×2, 56 cm⁻¹, 5.3 km/s, 6.0 ps, 2.9%; branch 3 at q = (1/9, 1/9, 1/9), ×2, 49 cm⁻¹, 5.7 km/s, 4.8 ps, 2.9%; branch 2 at q = (0, 1/9, 0), ×2, 29 cm⁻¹, 3.5 km/s, 12 ps, 2.6%; branch 2 at q = (0, 0, 1/9), ×2, 30 cm⁻¹, 3.6 km/s, 10 ps, 2.4%; branch 2 at q = (1/9, 0, 0), ×2, 27 cm⁻¹, 3.4 km/s, 11 ps, 2.4%; branch 3 at q = (0, 1/9, 1/9), ×2, 54 cm⁻¹, 5.2 km/s, 4.5 ps, 2.1%; branch 1 at q = (0, 1/9, 0), ×2, 25 cm⁻¹, 4.0 km/s, 6.9 ps, 2.0%; branch 3 at q = (0, 1/9, 0), ×2, 45 cm⁻¹, 5.2 km/s, 3.1 ps, 1.5%. The modes nearest Γ also stand for the longer waves that the mesh misses, so their shares, and those of the lowest frequencies, depend on the mesh. The four-phonon rates are sampled at random, so the lifetime and share of a mode that is scattered mostly that way can be far off.", "It would be 16% higher without four-phonon scattering, the same with one isotope of each element, and 1% lower by relaxation times, which treat every collision as resisting the flow. Tunnelling between modes gives 42% of it, or 0.64 W/(m K), which is left out of the shares of the heat above. Our own correction for the longest sound waves, which phono3py's mesh samples poorly, gives 8% of the conductivity. In grains of 100 nm, whose walls scatter every phonon, it is 1.45 W/(m K), or 95% as much. That includes 0.64 W/(m K) of tunnelling, which was calculated again with the walls' scattering added to the modes' widths. Of the heat in those grains, tunnelling aside, half is carried below 81 cm⁻¹ and nine tenths below 472, and the lowest three branches carry 53%. With tunnelling, the conductivity within such a grain is 1.42 W/(m K) along a, 1.43 along b and 1.38 along c. Tunnelling isn't calculated again for the mean values without four-phonon scattering and with one isotope of each element, but is held at 0.64 W/(m K).", "By the fitted force constants, the lowest optical mode at Γ is 90 cm⁻¹, with 57% of its kinetic energy on O (32% on O2 and 18% on O1) and 43% on La; and the lowest mode of the waves that double the cell, at q = (1/2, 0, 0), is 48 cm⁻¹, with 75% of its kinetic energy on La and 18% on O (11% on O1). A mode can be low because its atoms are heavy, so these shares needn't show which atom is held most loosely.", "At 600 K its phonons are strongly damped. Heat then also shifts their frequencies, which is left out, and can change the value by a third or more.", "A separate calculation of its harmonic spectrum, by frozen waves, found no imaginary mode at its own wavevectors.", "The remaining notes are on the crystal's structure and ground state.", "The crystal's relaxation began in space group R-3 with 10 atoms in the primitive cell, and didn't keep that symmetry.", "Another structure of this formula, one from the Materials Project in space group P-1, lies 21 meV per atom below the crystal."]}, "run_times": {"this_property": ["Drawing of randomly displaced supercells: 2 s on 4 vCPUs (Intel Xeon).", "r²SCAN+U single point, 72 runs (spin-polarised): from 48 s (60 atoms, 6 k-points) to 21 min (100 atoms, 2×2×2 k-mesh) on 16 vCPUs (Intel Xeon), summing to 4.7 h.", "r²SCAN+U single point, with its SCF unconverged, 2 runs (100 atoms, spin-polarised): 15 min (4 k-points) and 27 min (6 k-points) on 16 vCPUs (Intel Xeon).", "r²SCAN+U single point, 2 runs (100 atoms, spin-polarised): 15 min (4 k-points) and 29 min (6 k-points) on 32 vCPUs.", "PBEsol+U single point, 4 runs (20 atoms, spin-polarised): from 13 s (24 k-points, light settings) to 47 s (36 k-points) on 4 vCPUs (Intel Xeon), summing to 1.7 min.", "PBEsol+U single point (20 atoms, 160 k-points, spin-polarised): 48 s on 16 vCPUs (Intel Xeon).", "PBEsol+U search for the lowest filling of the orbitals, 2 runs (20 atoms, 12 k-points, spin-polarised, light settings): 30 s to 4.0 min each on 4 vCPUs (Intel Xeon).", "PBEsol+U relaxation (20 atoms, 36 k-points, spin-polarised, 6 steps): 18 s on 16 vCPUs (Intel Xeon).", "PBEsol+U single point with band energies, 2 runs (20 atoms, 160 k-points, spin-polarised): 43 s (bands at 144 k-points) and 48 s (bands at 45 k-points) on 16 vCPUs (Intel Xeon).", "PBEsol+U DFPT permittivity and Born charges with their ground state (20 atoms, 60 k-points, further k-points of its own for the field's response, spin-polarised): 5.4 min on 16 vCPUs (Intel Xeon).", "phono3py and FourPhonon, phonon Boltzmann transport with three-phonon scattering and randomly sampled four-phonon processes, after a fit of force constants to given forces (10 atoms, 729 three-phonon q-points): 6.8 min on 16 vCPUs (AMD EPYC).", "Together these used 114 vCPU-hours."]}}